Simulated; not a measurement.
{"formula": "Fe4ZnN", "space_group": "C2/c", "property": "a calculation that gave no result", "of": {"calculation": "magnetocrystalline anisotropy", "settings": {"functional": "r2SCAN", "self-consistent": false}}, "method": {"name": "magnetocrystalline anisotropy, for the crystal as relaxed in r²SCAN", "program": "dft"}, "notes": ["The remaining notes are on the crystal's structure and ground state.", "r²SCAN can give a metal moments that are too large, or that the real one lacks, and can choose the wrong order."], "structure": {"cell": {"a": 11.594, "b": 4.741, "c": 5.13, "beta": 108.27}, "sites": [["Fe", "8f", 0.0919, 0.0864, 0.9574], ["Fe", "8f", 0.2032, 0.4061, 0.6376], ["Zn", "4e", 0, 0.4093, 0.25], ["N", "4c", 0.25, 0.25, 0]], "relaxed_in": "r²SCAN", "starting_structure": "a calculated one from the Alexandria database"}, "ground_state": {"method": "r²SCAN", "program": "dft", "energy_above_hull_meV_per_atom": 80, "magnetic_order": "ferromagnetic"}, "notes_on_the_results": {"notes": ["The anisotropy is not settled, since the spins' response to spin–orbit coupling comes out unstable. An unstable response may be the method's fault, or the calculated collinear order may be no minimum."]}, "run_times": {"this_calculation": ["r²SCAN single point with force-theorem magnetic anisotropy, stopped by an error, 3 runs (12 atoms, 360 k-points, spin-polarised): 1.7 to 4.4 min each on 16 vCPUs (Intel Xeon), summing to 8.6 min."]}}